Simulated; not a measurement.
{"formula": "CoAl2TeO8", "space_group": "Cmmm", "property": "effective masses", "method": {"name": "r²SCAN+U without spin–orbit coupling or phonons, as the bare bands' conductivity masses, averaged over each edge's carriers at 300 K", "program": "The DFT code and BoltzTraP2 26.3.1", "known_error": "We have no test on magnets, whose masses depend strongly on the functional and the U."}, "notes": ["A carrier's mass is the harmonic mean over directions.", "The distance to the next band is the least at one k-point, among the states within 0.1 eV of the edge.", "The moments are held in their order, which a real crystal may have lost at 300 K. Another order, even of nearly the same energy, can halve or double a heavy mass.", "These masses can depend strongly on the U, and with the same U two codes differed by a quarter in one of our tests. Real carriers in such a crystal may hop as small polarons, which are left out.", "The remaining notes are on the crystal's structure and ground state.", "In our tests on oxides, the gap in r²SCAN with a U missed measured ones by 0.5 eV on average, and was about as often too wide as too narrow.", "r²SCAN+U can choose the wrong magnetic order, or give one to a crystal that really has none."], "caution": "Some of these results are doubtful; see the notes after them.", "values": {"electron_mass_mₑ": 2.9, "electron_masses_by_direction_mₑ": {"along a": 1.5, "along b": 3.3, "along c": 14}, "electron_density_of_states_mass_mₑ": 3.3, "effective_density_of_conduction_states_at_300_K_per_cm3": 1.5e+20, "distance_to_the_next_conduction_band_of_its_spin_eV": 0.52, "hole_mass_mₑ": 1.6, "hole_masses_by_direction_mₑ": {"along b": 1.4, "along a": 1.6, "along c": 1.8}, "hole_density_of_states_mass_mₑ": 1.5, "effective_density_of_valence_states_at_300_K_per_cm3": 4.8e+19, "distance_to_the_next_valence_band_of_its_spin_eV": 0.42}, "structure": {"cell": {"a": 6.134, "b": 6.361, "c": 5.801}, "sites": [["Co", "2a", 0, 0, 0], ["Al", "4l", 0, 0.5, 0.2414], ["Te", "2d", 0, 0, 0.5], ["O", "4g", 0.2996, 0, 0], ["O", "4h", 0.3106, 0, 0.5], ["O", "8n", 0, 0.1952, 0.247]], "relaxed_in": "r²SCAN+U (U = 2.3 eV on Co)", "starting_structure": "a calculated one from the Alexandria database"}, "ground_state": {"method": "r²SCAN+U", "program": "dft", "energy_above_hull_meV_per_atom": 76, "magnetic_order": "antiferromagnetic"}, "notes_on_the_results": {"notes": ["The gap of these bands, 0.70 eV, is well under HSE06's, 2.02, but HSE06 can overstate the gaps of such compounds, so either may be the nearer.", "The magnetic cell is twice as large as the crystal's primitive cell. That folds the bands, so the next band can be the same one, brought from another wavevector."]}, "run_times": {"this_property": ["r²SCAN+U single point with band energies, 5 runs (24 atoms, 180 k-points, spin-polarised): from 26 s (bands at 54 k-points) to 42 s (bands at 320 k-points) on 16 vCPUs (AMD EPYC), summing to 2.6 min.", "BoltzTraP2, band interpolation and Boltzmann transport (24 atoms, 6 bands, 383 irreducible k-points): 4 s on 4 vCPUs (Intel Xeon).", "Together these used 42 vCPU-minutes."]}}